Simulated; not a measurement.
{"formula": "MgV2O5", "space_group": "Cmcm", "property": "shifts of the vibrations at Γ with pressure", "method": {"name": "harmonic modes at Γ, from force constants by displacements in r²SCAN+U, in cells with 2% less and more volume, with the shape and atoms relaxed, in the same magnetic order", "program": "The DFT code, with our own scripts for the modes and their slopes", "known_error": "We haven't tested a magnet's slopes against measurement, but in 14 insulators without moments, half of 62 measured slopes, all under 10 cm⁻¹ per GPa, were met within 0.4."}, "notes": ["A Grüneisen parameter is −d ln ν/d ln V, and a slope is that times the frequency over the bulk modulus, both at zero pressure and 0 K.", "In our tests, two codes' Grüneisen parameters differed by up to 0.15 for lines above 170 cm⁻¹, and mostly by up to 0.4 for those from 90 to 150, and none under 90 was compared. For a line near 90 cm⁻¹ that pressure softens fast, they were −5.9 and −4.4.", "Polar modes are taken at their transverse frequencies.", "The magnetic order lowers the symmetry, and so splits some lines. Their means are given.", "The remaining notes are on the crystal's structure and ground state.", "r²SCAN+U can choose the wrong magnetic order, or give one to a crystal that really has none.", "A U can give moments to a compound with one d electron that really has none, as it does the metal SrVO₃, and VO₂, whose ions really pair."], "structure": {"cell": {"a": 3.673, "b": 9.99, "c": 11.019}, "sites": [["Mg", "4c", 0, 0.1114, 0.25], ["V", "8f", 0, 0.1998, 0.5971], ["O", "4c", 0, 0.6982, 0.25], ["O", "8f", 0, 0.0408, 0.6273], ["O", "8f", 0, 0.2363, 0.078]], "relaxed_in": "r²SCAN+U (U = 1 eV on V)", "starting_structure": "a calculated one from the Materials Project"}, "values": {"highest_mode_slope_cm-1_per_GPa": 3.8, "highest_mode_gruneisen_parameter": 0.41, "least_gruneisen_parameter_of_modes_from_50_cm-1": -2.4, "modes": [{"frequency_cm-1": 99, "symmetry": "Ag", "allowed_in": "Raman", "gruneisen_parameter": -0.8, "slope_cm-1_per_GPa": -0.7, "kinetic_energy_and_motion": "V 47%, O 37%, Mg 16%"}, {"frequency_cm-1": 107, "symmetry": "Au", "allowed_in": "neither Raman nor infrared", "gruneisen_parameter": -0.5, "slope_cm-1_per_GPa": -0.5, "kinetic_energy_and_motion": "O 62%, V 38%"}, {"frequency_cm-1": 115, "symmetry": "B1u", "allowed_in": "infrared", "gruneisen_parameter": 0.9, "slope_cm-1_per_GPa": 1.0, "kinetic_energy_and_motion": "V 52%, O 47%"}, {"frequency_cm-1": 129, "symmetry": "B2g", "allowed_in": "Raman", "gruneisen_parameter": -2.4, "slope_cm-1_per_GPa": -2.8, "kinetic_energy_and_motion": "O 90%"}, {"frequency_cm-1": 139, "symmetry": "B1g", "allowed_in": "Raman", "gruneisen_parameter": -0.6, "slope_cm-1_per_GPa": -0.8, "kinetic_energy_and_motion": "O 68%, V 20%"}, {"frequency_cm-1": 149, "symmetry": "B3g", "allowed_in": "Raman", "gruneisen_parameter": 1.1, "slope_cm-1_per_GPa": 1.6, "kinetic_energy_and_motion": "O 56%, V 36%"}, {"frequency_cm-1": 174, "symmetry": "B1u", "allowed_in": "infrared", "gruneisen_parameter": 0.46, "slope_cm-1_per_GPa": 0.7, "kinetic_energy_and_motion": "O 70%, Mg 18%"}, {"frequency_cm-1": 201, "symmetry": "B2u", "allowed_in": "infrared", "gruneisen_parameter": 0.52, "slope_cm-1_per_GPa": 1.0, "kinetic_energy_and_motion": "V 64%, O 35%"}, {"frequency_cm-1": 210, "symmetry": "B3u", "allowed_in": "infrared", "gruneisen_parameter": -0.89, "slope_cm-1_per_GPa": -1.7, "kinetic_energy_and_motion": "O 90%"}, {"frequency_cm-1": 214, "symmetry": "B3g", "allowed_in": "Raman", "gruneisen_parameter": 1.73, "slope_cm-1_per_GPa": 3.4, "kinetic_energy_and_motion": "O 42%, Mg 35%, V 23%"}, {"frequency_cm-1": 215, "symmetry": "Au", "allowed_in": "neither Raman nor infrared", "gruneisen_parameter": -0.58, "slope_cm-1_per_GPa": -1.1, "kinetic_energy_and_motion": "O 62%, V 38%"}, {"frequency_cm-1": 228, "symmetry": "B1g", "allowed_in": "Raman", "gruneisen_parameter": -0.43, "slope_cm-1_per_GPa": -0.9, "kinetic_energy_and_motion": "O 52%, Mg 44%"}, {"frequency_cm-1": 273, "symmetry": "B3u", "allowed_in": "infrared", "gruneisen_parameter": 0.63, "slope_cm-1_per_GPa": 1.6, "kinetic_energy_and_motion": "Mg 60%, V 21%, O 19%"}, {"frequency_cm-1": 282, "symmetry": "Ag", "allowed_in": "Raman", "gruneisen_parameter": 1.28, "slope_cm-1_per_GPa": 3.3, "kinetic_energy_and_motion": "O 58%, Mg 41%"}, {"frequency_cm-1": 285, "symmetry": "B2u", "allowed_in": "infrared", "gruneisen_parameter": -0.09, "slope_cm-1_per_GPa": -0.2, "kinetic_energy_and_motion": "O 64%, Mg 35%"}, {"frequency_cm-1": 301, "symmetry": "B2g", "allowed_in": "Raman", "gruneisen_parameter": 0.01, "slope_cm-1_per_GPa": 0.0, "kinetic_energy_and_motion": "V 81%, O 19%"}, {"frequency_cm-1": 304, "symmetry": "B1u", "allowed_in": "infrared", "gruneisen_parameter": 2.96, "slope_cm-1_per_GPa": 8.3, "kinetic_energy_and_motion": "Mg 66%, O 32%"}, {"frequency_cm-1": 313, "symmetry": "B1g", "allowed_in": "Raman", "gruneisen_parameter": 0.39, "slope_cm-1_per_GPa": 1.1, "kinetic_energy_and_motion": "V 64%, Mg 22%"}, {"frequency_cm-1": 318, "symmetry": "B3g", "allowed_in": "Raman", "gruneisen_parameter": 1.39, "slope_cm-1_per_GPa": 4.1, "kinetic_energy_and_motion": "V 51%, Mg 29%, O 20%"}, {"frequency_cm-1": 334, "symmetry": "B2u", "allowed_in": "infrared", "gruneisen_parameter": 1.79, "slope_cm-1_per_GPa": 5.5, "kinetic_energy_and_motion": "O 83%, Mg 16%"}, {"frequency_cm-1": 335, "symmetry": "Ag", "allowed_in": "Raman", "gruneisen_parameter": 0.8, "slope_cm-1_per_GPa": 2.5, "kinetic_energy_and_motion": "O 73%, V 26%"}, {"frequency_cm-1": 341, "symmetry": "B3g", "allowed_in": "Raman", "gruneisen_parameter": 1.11, "slope_cm-1_per_GPa": 3.5, "kinetic_energy_and_motion": "O 58%, V 26%, Mg 16%"}, {"frequency_cm-1": 373, "symmetry": "B3g", "allowed_in": "Raman", "gruneisen_parameter": 1.04, "slope_cm-1_per_GPa": 3.6, "kinetic_energy_and_motion": "O 73%, V 24%"}, {"frequency_cm-1": 389, "symmetry": "Ag", "allowed_in": "Raman", "gruneisen_parameter": 1.03, "slope_cm-1_per_GPa": 3.7, "kinetic_energy_and_motion": "V 41%, O 40%, Mg 19%"}, {"frequency_cm-1": 411, "symmetry": "B2u", "allowed_in": "infrared", "gruneisen_parameter": 1.09, "slope_cm-1_per_GPa": 4.1, "kinetic_energy_and_motion": "O 58%, Mg 37%"}, {"frequency_cm-1": 422, "symmetry": "Ag", "allowed_in": "Raman", "gruneisen_parameter": 0.93, "slope_cm-1_per_GPa": 3.6, "kinetic_energy_and_motion": "O 56%, V 22%, Mg 22%"}, {"frequency_cm-1": 441, "symmetry": "B1u", "allowed_in": "infrared", "gruneisen_parameter": 0.41, "slope_cm-1_per_GPa": 1.6, "kinetic_energy_and_motion": "O 74%, V 26%"}, {"frequency_cm-1": 479, "symmetry": "Ag", "allowed_in": "Raman", "gruneisen_parameter": 1.02, "slope_cm-1_per_GPa": 4.5, "kinetic_energy_and_motion": "O 65%, V 35%"}, {"frequency_cm-1": 503, "symmetry": "B1u", "allowed_in": "infrared", "gruneisen_parameter": 1.4, "slope_cm-1_per_GPa": 6.5, "kinetic_energy_and_motion": "O 68%, V 32%"}, {"frequency_cm-1": 512, "symmetry": "B2u", "allowed_in": "infrared", "gruneisen_parameter": 0.63, "slope_cm-1_per_GPa": 3.0, "kinetic_energy_and_motion": "O 73%, V 27%"}, {"frequency_cm-1": 525, "symmetry": "B1g", "allowed_in": "Raman", "gruneisen_parameter": 1.73, "slope_cm-1_per_GPa": 8.4, "kinetic_energy_and_motion": "O 74%, Mg 23%"}, {"frequency_cm-1": 526, "symmetry": "B3g", "allowed_in": "Raman", "gruneisen_parameter": 0.94, "slope_cm-1_per_GPa": 4.6, "kinetic_energy_and_motion": "O 97%"}, {"frequency_cm-1": 529, "symmetry": "B3u", "allowed_in": "infrared", "gruneisen_parameter": 1.67, "slope_cm-1_per_GPa": 8.2, "kinetic_energy_and_motion": "O 73%, Mg 21%"}, {"frequency_cm-1": 537, "symmetry": "Ag", "allowed_in": "Raman", "gruneisen_parameter": 0.86, "slope_cm-1_per_GPa": 4.2, "kinetic_energy_and_motion": "O 95%"}, {"frequency_cm-1": 563, "symmetry": "Au", "allowed_in": "neither Raman nor infrared", "gruneisen_parameter": 1.4, "slope_cm-1_per_GPa": 7.3, "kinetic_energy_and_motion": "O 76%, V 24%"}, {"frequency_cm-1": 569, "symmetry": "B3u", "allowed_in": "infrared", "gruneisen_parameter": 1.47, "slope_cm-1_per_GPa": 7.7, "kinetic_energy_and_motion": "O 79%, V 20%"}, {"frequency_cm-1": 616, "symmetry": "B2g", "allowed_in": "Raman", "gruneisen_parameter": 1.25, "slope_cm-1_per_GPa": 7.1, "kinetic_energy_and_motion": "O 91%"}, {"frequency_cm-1": 620, "symmetry": "B1u", "allowed_in": "infrared", "gruneisen_parameter": 0.82, "slope_cm-1_per_GPa": 4.7, "kinetic_energy_and_motion": "O 92%"}, {"frequency_cm-1": 623, "symmetry": "B1g", "allowed_in": "Raman", "gruneisen_parameter": 1.27, "slope_cm-1_per_GPa": 7.3, "kinetic_energy_and_motion": "O 92%"}, {"frequency_cm-1": 658, "symmetry": "B2u", "allowed_in": "infrared", "gruneisen_parameter": 0.62, "slope_cm-1_per_GPa": 3.7, "kinetic_energy_and_motion": "O 70%, V 29%"}, {"frequency_cm-1": 678, "symmetry": "B3g", "allowed_in": "Raman", "gruneisen_parameter": 1.09, "slope_cm-1_per_GPa": 6.8, "kinetic_energy_and_motion": "O 77%, V 16%"}, {"frequency_cm-1": 963, "symmetry": "B1u", "allowed_in": "infrared", "gruneisen_parameter": 0.45, "slope_cm-1_per_GPa": 4.0, "kinetic_energy_and_motion": "O 77%, V 23%; stretches V–O"}, {"frequency_cm-1": 996, "symmetry": "B3g", "allowed_in": "Raman", "gruneisen_parameter": 0.44, "slope_cm-1_per_GPa": 4.1, "kinetic_energy_and_motion": "O 77%, V 23%; stretches V–O"}, {"frequency_cm-1": 1005, "symmetry": "B2u", "allowed_in": "infrared", "gruneisen_parameter": 0.39, "slope_cm-1_per_GPa": 3.6, "kinetic_energy_and_motion": "O 77%, V 23%; stretches V–O"}, {"frequency_cm-1": 1023, "symmetry": "Ag", "allowed_in": "Raman", "gruneisen_parameter": 0.41, "slope_cm-1_per_GPa": 3.8, "kinetic_energy_and_motion": "O 76%, V 24%; stretches V–O"}], "bulk_modulus_GPa": 108, "percent_change_of_axes_for_1_percent_of_volume": {"a": 0.16, "b": 0.47, "c": 0.38}}, "ground_state": {"method": "r²SCAN+U", "program": "dft", "energy_above_hull_meV_per_atom": 20, "magnetic_order": "antiferromagnetic"}, "notes_on_the_results": {"notes": ["A separate calculation of its harmonic spectrum, by frozen waves, found no imaginary mode at its own wavevectors."]}, "run_times": {"this_property": ["r²SCAN+U relaxation in a fixed cell, 7 runs (32 atoms, 96 k-points, spin-polarised): from 37 s (3 steps) to 66 s (5 steps) on 16 vCPUs (AMD EPYC), summing to 5.8 min.", "r²SCAN+U finite-difference Γ-point phonons with their ground state, 3 runs (32 atoms, 40 k-points, spin-polarised): 33 to 55 min each on 16 vCPUs (AMD EPYC), summing to 2.3 h.", "Together these used 38 vCPU-hours."]}}